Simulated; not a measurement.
{"formula": "Cd2NiTeO6", "space_group": "P2_1/c", "property": "electric field gradients and quadrupole couplings", "method": {"name": "r²SCAN+U (U = 2.4 eV on Ni)", "program": "our DFT code", "known_error": "In our tests on 74 crystals, none a known magnet or with a U, 83 quadrupole couplings lay typically 10% from the measured ones, but small ones can be far off, and in four salts with nearly degenerate d orbitals Fe's Mössbauer splittings were mostly 1.6 to 3 times too large."}, "notes": ["The gradients are for atoms at rest. Vzz is the tensor's principal value of largest size. A coupling is the size of eQVzz/h, for the isotope's tabulated quadrupole moment Q (Stone, IAEA, INDC(NDS)-0833, 2021). A site's number counts its element's sites in the structure's order.", "Spin–orbit coupling is left out, which can move the gradients at and beside Te. In our tests it moved some heavy elements' by next to nothing, and Bi's in Bi₂Se₃ by over half.", "The gradient at Ni is less sure than the known error says. In our repeats of gradients over 0.3 × 10²¹ V/m² that passed our other checks, our DFT code's and VASP's sizes differed by over a quarter at 17 of 48 sites of Ni and 12 of 44 of Ir, against 4% of all others.", "The gradients are those of the magnetic state, whose order, uneven filling of the orbitals or slight distortion can give a site a gradient or an asymmetry that the structure's symmetry forbids. Where it makes a site's atoms differ, the largest is given. An NQR line leaves out the hyperfine field of that order, which would split it.", "The remaining notes are on the crystal's structure and ground state.", "In our tests on oxides of divalent Mn or Ni, the gap in r²SCAN with a U was mostly too narrow, by up to 1.8 eV.", "r²SCAN+U can choose the wrong magnetic order, or give one to a crystal that really has none."], "caution": "Some of these results are doubtful; see the notes after them.", "values": {"sites": {"Cd": {"Vzz_1e21_V_per_m2": -6.47, "asymmetry": 0.35}, "Ni": {"Vzz_1e21_V_per_m2": -1.4, "asymmetry": 0.91, "isotope": "61Ni", "quadrupole_coupling_size_MHz": 5.5, "highest_NQR_line_MHz": 3.11}, "Te": {"Vzz_1e21_V_per_m2": 0.94, "asymmetry": 0.62}, "O1": {"Vzz_1e21_V_per_m2": 10.9, "asymmetry": 0.25, "Vzz_axis": "towards a neighbouring Te", "isotope": "17O", "quadrupole_coupling_size_MHz": 6.78, "highest_NQR_line_MHz": 2.01}, "O2": {"Vzz_1e21_V_per_m2": 11.2, "asymmetry": 0.28, "Vzz_axis": "towards a neighbouring Te", "isotope": "17O", "quadrupole_coupling_size_MHz": 6.92, "highest_NQR_line_MHz": 2.04}, "O3": {"Vzz_1e21_V_per_m2": 10.3, "asymmetry": 0.32, "Vzz_axis": "towards a neighbouring Te", "isotope": "17O", "quadrupole_coupling_size_MHz": 6.4, "highest_NQR_line_MHz": 1.88}}}, "structure": {"cell": {"a": 5.38, "b": 5.49, "c": 9.4, "beta": 124.59}, "sites": [["Cd", "4e", 0.2339, 0.0465, 0.747], ["Ni", "2a", 0, 0, 0], ["Te", "2d", 0.5, 0, 0.5], ["O", "4e", 0.1581, 0.194, 0.448], ["O", "4e", 0.2521, 0.7123, 0.4392], ["O", "4e", 0.368, 0.0434, 0.2615]], "relaxed_in": "r²SCAN+U (U = 2.4 eV on Ni)", "starting_structure": "a calculated one from the Alexandria database"}, "ground_state": {"method": "r²SCAN+U", "program": "our DFT code", "energy_above_hull_meV_per_atom": 9, "magnetic_order": "antiferromagnetic"}, "notes_on_the_results": {"notes": ["By Löwdin's projections, O1's p orbital along the axis of Vzz holds 1.53 electrons, and the two across it 1.83 each on average; O2's p orbital along the axis of Vzz holds 1.53 electrons, and the two across it 1.84 each on average; O3's p orbital along the axis of Vzz holds 1.54 electrons, and the two across it 1.83 each on average. These counts move charge from anions to cations, so they compare only between sites with like neighbours, and to about 0.03 electron. In our tests such counts followed large changes of a gradient, but not always those of about 10%.", "Where the asymmetry is near 1, Vzz's sign and axis say little."]}, "run_times": {"this_property": ["Our DFT code, r²SCAN+U single point with electric field gradients (40 atoms, 96 k-points, spin-polarised): 1.9 min on 16 vCPUs (Intel Xeon).", "Our DFT code, r²SCAN+U single point (40 atoms, 96 k-points, spin-polarised): 83 s on 16 vCPUs (AMD EPYC).", "Together these used 53 vCPU-minutes."]}}